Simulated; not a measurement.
{"formula": "Ni2GaAl", "space_group": "P4/mmm", "property": "relaxed structure and formation energy", "method": {"name": "r²SCAN", "program": "dft", "known_error": "On alloys and other crystals with few anions or none in our tests, it missed measured formation enthalpies by 0.05 eV per atom and volumes by 1.5% on average. Its competing phases and elements may have used any of our builds. Put on one zero, their energies agreed within 0.13 meV per atom in nine of ten, but about one magnetic run in fifty ended in another state."}, "notes": ["A learned potential took the relaxation's first steps, and DFT finished it. No distortion of lower symmetry was looked for, except any that an order of spins or orbitals brings, so the crystal may be unstable against one.", "The hull is built from a list of measured and predicted phases of these elements, in the same method. Most of those were relaxed by a learned potential and then loosely by DFT, which in a few left the potential's cell as it was.", "In our tests the cohesive energies of 22 transition metals missed by 0.4 eV per atom on average, and a compound carries its elements' errors in proportion.", "The states at the Fermi level are averaged over about 0.1 eV.", "The formation energy is relative to ferromagnetic fcc Ni, α-Ga and fcc Al."], "values": {"formation_energy_eV_per_atom": -0.522, "energy_above_hull_meV_per_atom": 17, "cohesive_energy_eV_per_atom": 4.46, "band_gap_eV": 0.0, "states_at_fermi_level_per_eV_per_atom": 0.4, "unenhanced_sommerfeld_coefficient_mJ_per_K2_per_mol_of_atoms": 0.94, "density_g_per_cm3": 7.52, "volume_Å3_per_atom": 11.82, "magnetic_order": "none", "dimensions_of_bonding": 3, "is_polar": false, "nearest_neighbours_Å": {"Ni–Al": 2.48, "Ni–Ga": 2.49}, "neighbours": {"Ni": "4 Al at 2.48 Å, 4 Ga at 2.49 Å and 6 Ni (1 at 2.84, 1 at 2.86 and 4 at 2.88 Å)", "Ga": "8 Ni at 2.49 Å, 2 Al at 2.85 Å and 4 Ga at 2.88 Å", "Al": "8 Ni at 2.48 Å, 2 Ga at 2.85 Å and 4 Al at 2.88 Å"}, "lowest_mixture_of_other_formulas": [{"formula": "NiAl", "space_group": "Pm-3m", "share_of_atoms": 0.5, "formation_energy_eV_per_atom": -0.676, "structure_is_from": "the Materials Project"}, {"formula": "NiGa", "space_group": "P6/mmm", "share_of_atoms": 0.5, "formation_energy_eV_per_atom": -0.402, "structure_is_by_analogy": true}], "energy_above_that_mixture_meV_per_atom": 17}, "structure": {"cell": {"a": 2.881, "c": 5.697}, "sites": [["Ni", "2g", 0, 0, 0.2508], ["Ga", "1c", 0.5, 0.5, 0], ["Al", "1d", 0.5, 0.5, 0.5]], "relaxed_in": "r²SCAN", "before_relaxation": {"source": "a calculated one from the Alexandria database", "space_group": "P4/mmm", "cell": {"a": 2.917, "c": 5.749}, "sites": [["Ni", "2g", 0, 0, 0.2524], ["Ga", "1c", 0.5, 0.5, 0], ["Al", "1d", 0.5, 0.5, 0.5]]}}, "notes_on_the_results": {"notes": ["The NiGa in the mixture lies 41 meV per atom below a measured form, which is in space group Pm-3m (COD 1523760).", "Another structure of this formula, one from the Materials Project in space group Fm-3m, lies 1 meV per atom above the crystal, which counts as a tie, and has nearly the same volume.", "The relaxed crystal is itself among the listed phases, one built by analogy with a form of Co₂GaAl.", "No lower state came from starting with parallel spins."]}, "run_times": {"relaxation_and_ground_state": ["The learned potential PET-OMat, first guess at the structure, which DFT may not use (4 atoms): 8 s on 4 vCPUs (AMD EPYC).", "r²SCAN single point, 4 runs (4 atoms): from 3 s (648 k-points, light settings) to 6 s (192 k-points, spin-polarised) on 4 vCPUs (AMD EPYC), summing to 17 s.", "r²SCAN relaxation (4 atoms, 810 k-points, 5 steps): 9 s on 4 vCPUs (AMD EPYC).", "r²SCAN relaxation (4 atoms, 4,096 k-points, 6 steps): 9 s on 16 vCPUs (AMD EPYC).", "r²SCAN single point with band energies (4 atoms, 968 k-points, bands at 369 k-points): 6 s on 4 vCPUs (AMD EPYC).", "Together these used 5.1 vCPU-minutes."]}}